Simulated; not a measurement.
{"formula": "Pd2Si", "space_group": "P-62m", "property": "sound speeds, the Debye temperature, and rough estimates of the thermal conductivity", "method": {"name": "Christoffel's equation for sound, starting from the crystal as relaxed in BEEF-vdW", "program": "VASP 6.6.1", "run_in": "BEEF-vdW", "by_quantity": ["Debye temperature, longitudinal speed of sound, transverse speed of sound: BEEF-vdW, from the elastic constants"], "in_general": "The elastic constants, from strained cells in the ground state's own method, give the speeds and the Debye temperature. Cahill's model gives the conductivity of a glass, and Slack's formula a rough one for the crystal, with no scattering calculated and the anharmonicity guessed from Poisson's ratio. In our test on 51 measured crystals, with r²SCAN's elastic constants, Slack's was typically off by a factor of 2.6, either way. The ground state's own program gives the stresses. Our own scripts fit the elastic constants to them, and apply the published formulas."}, "structure": {"cell": {"a": 6.553, "c": 3.542}, "sites": [["Pd", "3f", 0.3949, 0, 0], ["Pd", "3g", 0.7361, 0, 0.5], ["Si", "1a", 0, 0, 0], ["Si", "2d", "1/3", "2/3", 0.5]], "relaxed_in": "BEEF-vdW", "starting_structure": "a measured one from the Crystallography Open Database"}, "values": {"longitudinal_sound_speed_of_a_polycrystal_in_km/s": 5.02, "shear_sound_speed_of_a_polycrystal_in_km/s": 2.29, "Debye_mean_of_the_sound_speeds_in_km/s": 2.51, "highest_sound_speed_in_any_direction_in_km/s": 5.42, "lowest_sound_speed_in_any_direction_in_km/s": 1.66, "acoustic_impedance_of_a_polycrystal_in_MRayl": 45.7, "Debye_temperature_from_the_elastic_constants_in_K": 305, "least_lattice_thermal_conductivity_at_300_K_by_Cahill's_model_in_W/(m_K)": 0.81, "lattice_thermal_conductivity_at_300_K_by_Slack's_formula_in_W/(m_K)": null}, "notes_on_the_results": {"notes": ["Sound, from the elastic constants by VASP's BEEF-vdW: in a polycrystal 5.02 km/s lengthwise and 2.29 in shear, from a bulk modulus of 166 GPa, a shear modulus of 47.9 GPa and a density of 9.11 g/cm³. Its acoustic impedance is 45.7 MRayl.", "The three waves' speeds in km/s are 4.91, 3.20 and 1.93 along a; 4.41, 3.20 and 3.20 along c. Over all directions they range from 1.66 to 5.42.", "Debye temperature: 305 K, from a mean speed of 2.51 km/s, which is over the single crystal's directions and weights the slowest waves most.", "Cahill's model gives 0.81 W/(m K) at 300 K for the conductivity that its lattice would have as a glass, which is roughly the least that it could have.", "In BEEF-vdW it is a metal, whose electrons carry and scatter heat, so Slack's estimate is left out."]}, "run_times": {"this_calculation": ["The learned potential PET-OMat, finite-difference Hessian to precondition DFT's relaxation, 4 runs (9 atoms): 11 to 13 s each on 4 vCPUs (AMD EPYC), summing to 49 s.", "VASP, BEEF-vdW relaxation in a fixed cell for the elastic constants, 4 runs (9 atoms, 1,296 k-points): from 11 min (3 steps) to 34 min (4 steps) on 16 vCPUs (AMD EPYC), summing to 88 min.", "Together these used 23 vCPU-hours."]}}